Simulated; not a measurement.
{"formula": "TiPd4Au2", "space_group": "C2/m", "property": "Bader charges", "method": {"name": "r²SCAN, with Bader's analysis of the density", "program": "our DFT code", "known_error": "In our tests on over 100 crystals, our DFT code's and VASP's mean charges of an element differed by 0.01 e in the median, and by about 0.3 e at most, in perchlorates, where our DFT code's match a calculation with all the electrons."}, "notes": ["Sites are numbered by element in the order of the structure's list, and are given only where an element's atoms differ by 0.05 e or more.", "A Bader charge is not an oxidation state: in a salt it's usually smaller, and in an alloy it also counts how the atoms share the space.", "Our own script averages the atoms' charges, and gives any maximum of the density on a bond between two like atoms of a non-metal or metalloid to those atoms.", "Electrons between the atoms, as in an electride, count as an atom's unless the density has a maximum there.", "The values leave out spin–orbit coupling."], "structure": {"cell": {"a": 9.015, "b": 3.86, "c": 6.338, "beta": 97.59}, "sites": [["Ti", "2a", 0, 0, 0], ["Pd", "4i", 0.2892, 0, 0.8661], ["Pd", "4i", 0.4307, 0, 0.2745], ["Au", "4i", 0.1433, 0, 0.4234]], "relaxed_in": "r²SCAN", "starting_structure": "a calculated one from the Alexandria database"}, "values": {"mean_charges_e": {"Ti": 1.61, "Pd": -0.27, "Au": -0.26}, "charges_of_unlike_sites_e": {"Pd1": -0.32, "Pd2": -0.23}, "mean_basin_volumes_Å3": {"Ti": 9.7, "Pd": 16.1, "Au": 17.7}}, "ground_state": {"method": "r²SCAN", "program": "our DFT code", "energy_above_hull_meV_per_atom": 43, "magnetic_order": "none"}, "run_times": {"this_property": ["Our DFT code, r²SCAN single point with Bader charges (7 atoms, 810 k-points): 38 s on 4 vCPUs (Intel Xeon)."]}}